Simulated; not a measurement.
{"formula": "AgCr3O8", "space_group": "C2/m", "property": "refractive index and optical absorption", "method": {"name": "r²SCAN+U by independent particles, moved to HSE06's gap, without excitons, local fields, phonons or spin–orbit coupling", "program": "dft", "known_error": "We have no test on magnets, and in our tests on 54 other crystals with direct gaps over 1.2 eV, it missed the refractive index measured below the gap by 3% on average."}, "notes": ["In a magnet one shift for all transitions is crude, and those within an ion's own shell, which colour many such crystals, are missing.", "The onsets share the error of HSE06's gap. In our tests on 44 magnetic insulators of 3d metals, HSE06 missed the measured gap, mostly an edge of absorption, by 0.7 eV on average, and was usually too wide.", "The remaining notes are on the crystal's structure and ground state.", "In our tests on oxides, the gap in r²SCAN with a U missed measured ones by 0.5 eV on average, and was about as often too wide as too narrow.", "r²SCAN+U can choose the wrong magnetic order, or give one to a crystal that really has none."], "values": {"refractive_index_at_long_wavelengths": 2.41, "electronic_permittivity": 5.82, "refractive_index_at_589_nm": 2.71, "refractive_index_at_589_nm_by_polarisation": {"at 33° from c": 2.53, "along b": 2.67, "at 35° from a": 2.92}, "birefringence_at_long_wavelengths": 0.214, "birefringence_at_589_nm": 0.398, "abbe_number": null, "onset_of_direct_absorption_at_1_per_μm_eV": 2.43, "onset_above_band_gap_eV": 0.04, "onset_of_direct_absorption_at_10_per_μm_eV": 2.63, "direct_absorption_at_589_nm_per_μm": 0, "efficiency_of_an_ideal_solar_cell_0.5_μm_thick_by_direct_absorption_percent": 13.7}, "structure": {"cell": {"a": 8.457, "b": 5.49, "c": 6.89, "beta": 92.21}, "sites": [["Ag", "2a", 0, 0, 0], ["Cr", "2c", 0, 0, 0.5], ["Cr", "4i", 0.3524, 0, 0.2784], ["O", "4i", 0.2248, 0, 0.4511], ["O", "4i", 0.261, 0, 0.0707], ["O", "8j", 0.0348, 0.2481, 0.7036]], "relaxed_in": "r²SCAN+U (U = 1 eV on Cr)", "starting_structure": "a calculated one from the Materials Project"}, "ground_state": {"method": "r²SCAN+U", "program": "dft", "energy_above_hull_meV_per_atom": 0, "magnetic_order": "antiferromagnetic"}, "notes_on_the_results": {"notes": ["Every transition is moved up by 0.99 eV, which makes the least direct gap 2.39 eV, as in HSE06. That is also its band gap, to within 0.02 eV.", "The transition across r²SCAN+U's least direct gap is weak: its Kane energy 2|p|²/m is 0.02 eV, as a mean over polarisations. No transition at that point up to 3.0 eV higher has a mean Kane energy of 1 eV.", "Some polarisation reaches 1 per μm at 2.40 eV, and at 2.55 eV all of them do, a spread of 0.15 eV. The first polarisation lies at 22° from b and the last at 21° from c, 84° apart.", "Up to 9 eV, the mean ε₂, smoothed, has peaks of 6.0 at 3.1 eV and 7.0 at 5.0 eV.", "The mean index rises by 0.5485 from 656 to 486 nm, for an Abbe number of 3.1, which doesn't count, since the crystal absorbs at or near those wavelengths.", "Sunlight (AM1.5G) offers 7.7 mA/cm² above the band gap of 2.39 eV, of which a film 500 nm thick on a mirror, with no reflection at its front, absorbs 7.1. With only the radiative loss of a perfect absorber with that gap, a film's efficiency would be 13.7%."]}, "run_times": {"this_property": ["HSE06 single point with band energies (24 atoms, 24 k-points, bands at 8 k-points, spin-polarised): 1.7 min on 16 vCPUs (AMD EPYC).", "r²SCAN+U single point with independent-particle optics, 2 runs (24 atoms, 144 k-points, spin-polarised): 52 s (1 k-point for the optics, 61 empty bands) and 40 min (100 empty bands) on 16 vCPUs (AMD EPYC).", "Together these used 11 vCPU-hours."]}}